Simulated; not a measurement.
{"formula": "CsBiN", "space_group": "C2/m", "property": "band gap", "method": {"name": "HSE06, without phonons or spin–orbit coupling, but for the values that name the coupling", "program": "dft", "known_error": "In our tests HSE06 closed several narrow gaps, of up to 0.3 eV, and an optical one of 0.75 eV. A zero can also be false where the real crystal has a lower symmetry."}, "notes": ["The calculation keeps the crystal's symmetry, so it could miss a gap that needs orbitals or charges to order, or atoms to pair."], "caution": "The crystal's structure or ground state is in some doubt; see the notes after the results.", "structure": {"cell": {"a": 9.63, "b": 5.491, "c": 8.312, "beta": 109.54}, "sites": [["Cs", "4i", 0.0896, 0, 0.3085], ["Bi", "4i", 0.3274, 0, 0.9765], ["N", "4i", 0.4388, 0, 0.4675]], "relaxed_in": "r²SCAN+rVV10", "starting_structure": "a calculated one from the Alexandria database"}, "values": {"band_gap_eV": 0.0, "band_gap_with_spin_orbit_eV": 0.0}, "ground_state": {"method": "r²SCAN+rVV10", "program": "dft", "energy_above_hull_meV_per_atom": 29, "band_gap_eV": 0.0, "band_gap_with_spin_orbit_eV": 0.0, "magnetic_order": "none"}, "notes_on_the_results": {"notes": ["When HSE06 is made self-consistent with spin–orbit coupling, there is still no gap.", "The remaining notes are on the crystal's structure and ground state.", "The crystal's relaxation moved far from the starting structure."]}, "run_times": {"this_property": ["HSE06 single point with band energies (6 atoms, 75 k-points, bands at 14 k-points): 10 s on 16 vCPUs (AMD EPYC).", "r²SCAN+SOC single point with band energies (6 atoms, 144 k-points, with a search for the band edges over many further k-points): 8 s on 16 vCPUs (AMD EPYC).", "HSE06+SOC single point with band energies (6 atoms, 75 k-points, bands at 4 k-points): 3.4 min on 16 vCPUs (Intel Xeon).", "r²SCAN single point, 2 runs (6 atoms): 3 s (48 k-points) and 16 s (450 k-points) on 4 vCPUs (AMD EPYC).", "r²SCAN single point with band energies (6 atoms, 240 k-points, bands at 297 k-points): 12 s on 16 vCPUs (Intel Xeon).", "Together these used 63 vCPU-minutes."]}}